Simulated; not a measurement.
{"formula": "La4Zn2S", "space_group": "C2/m", "property": "altermagnetism and spin splitting", "method": {"name": "r²SCAN", "program": "dft", "known_error": "Its classing of a given order agreed with a second analysis for all 137 antiferromagnets in our tests, so it is as sure as the calculated order and structure."}, "notes": ["In the calculated order, spins are parallel out to 5.83 Å, and opposed in all of the La1–La1 pairs at 5.85 Å and in none at 7.11 Å. An element's sites are numbered as they come in the structure. The real crystal's pattern can be another."], "caution": "The crystal's structure or ground state is in some doubt; see the notes after the results.", "values": {"is_altermagnet": false, "largest_spin_moment_within_a_sphere_μB": 0.16}, "structure": {"cell": {"a": 13.605, "b": 4.163, "c": 9.015, "beta": 125.69}, "sites": [["La", "4i", 0.092, 0, 0.385], ["La", "4i", 0.3287, 0, 0.9179], ["Zn", "4i", 0.3908, 0, 0.3292], ["S", "2a", 0, 0, 0]], "relaxed_in": "r²SCAN", "starting_structure": "a calculated one from the Alexandria database"}, "ground_state": {"method": "r²SCAN", "program": "dft", "energy_above_hull_meV_per_atom": 69, "magnetic_order": "antiferromagnetic", "kind_of_order_is_decided_in_this_method": false}, "notes_on_the_results": {"notes": ["It isn't an altermagnet, since a translation takes one spin's atoms to the other's, which makes the two spins' bands the same at every k-point. None of the orders that were searched is one.", "The remaining notes are on the crystal's structure and ground state.", "The magnetic order is undecided, since the lowest states are too close to rank with confidence. Only some starts reach its moments, and DFT often gives such a metal moments that the real one lacks, so this one's may not be real."]}}